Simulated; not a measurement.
{"material": "LuB₂ on 6H-SiC(0001)", "family": "contacts to silicon carbide", "design": {"semiconductor": "6H-SiC", "face": "(0001)", "contact": "LuB2"}, "name": "LuB₂ on 6H-SiC(0001)", "semiconductor": "6H-SiC", "semiconductor_face": "(0001)", "contact": "LuB2", "contact_structure": "relaxed from COD 1510749", "contact_space_group": "P6/mmm", "spin": "none, so any magnetic order is left out", "terminating_element": null, "segregated_element": null, "method": "Periodic cells of alternating semiconductor and contact, each with two interfaces and its own orientation of the contact, which takes the strain. The learned potential PET-MAD chose each cell's endings and arrangement. Our DFT code then relaxed all but the semiconductor's middle in r²SCAN (PAW, 480 eV). A barrier joins r²SCAN's Fermi level to the bulk's HSE06 band edges through the electrostatic potential in that middle, with spin–orbit coupling in the valence edge. It is the named face's, and the interface energy is the mean of that face's and the opposite one's. The interface energy is against the bulk semiconductor and the strained contact, whose strain energy is the learned potential's, at the chemical potentials given, which are in the middle of any range that is left free, and against the pure element for any added atoms. That with no reservoir has each cell at the potentials that favour it least, of those that the two crystals allow. A relaxation has settled once its forces are under 0.12 eV/Å and the next step promises under 0.03 eV, or once they are under 0.35 eV/Å and two steps have gained under 0.03 eV.", "check_against_measurements": {"summary": "This method failed its comparison with measurements on such contacts. Against 8 published barriers of cleanly laid or reacted contacts on bare 6H-SiC, it was 0.39 eV off (root mean square), and 0.18 eV too high on average. Seven more, on oxygen-covered 3C-SiC, were 0.71 eV too low. Over all 15, the difference between two contacts was 0.51 eV off, which is worse than the 0.41 eV of predicting none, and had the right sign in only 12 of 23 pairs that differ by 0.2 eV or more. Most compounds, and interface energies, are unchecked. The calculated gaps are 0.11 to 0.14 eV under the measured ones in Hara's thesis (Kyoto University). So these values are this method's, and aren't known to be a real contact's.", "properties": {}}, "known_limit": "Where our DFT code holds a lanthanide's 4f shell in the core, it uses pslibrary's PAW files with an added f projector. That projector was set by agreement with VASP, so a repeat in VASP isn't wholly independent.", "notes": ["with one cell, the barrier is that of the arrangement found, and another search could give a different one", "on this polar face the barrier is rough, as the potential's slope in the semiconductor's middle is followed in a straight line to the face", "the 4f electrons of Lu are held in the core, as for a trivalent atom", "every interface is clean and at 0 K; the search lets the outer 3 to 4 Å of each crystal mix, which for a reactive metal can take up most or all of the contact, as that may be only 11 Å thick", "the search is short and can miss the lowest arrangement, and the barriers have no image lowering or band bending", "the k-mesh is shifted to leave out the zone's centre, so states at a band's very edge aren't sampled; a negative barrier means that the Fermi level lies in the band, and its size is rough", "VASP supplied the band edges' small steps from the k-mesh to the true extrema, and the spin–orbit shift", "the search could add or remove outer atoms, so the element that meets the contact needn't be the one that usually ends this face"], "electron_barrier_eV": 1.03, "hole_barrier_eV": 1.88, "hse06_band_gap_eV": 2.91, "interface_energy_J_per_m2": 1.14, "interface_energy_with_no_reservoir_J_per_m2": 2.3, "values_are": "means over the cells", "cells_without_a_result": 0, "barrier_standard_error_eV": 0.27, "barrier_standard_error_is": "from the 0.27 eV by which such a contact's cells usually scatter", "chemical_potentials_against_the_elements_eV": {"Si": -0.36, "C": -0.36, "Lu": -1.19, "B": -0.59}, "cells": [{"contact_face": "(0001)", "contact_strains_percent": [-4.8, -4.8], "area_angstrom2": 24.6, "formula": "C27B18Lu12Si27", "electron_barrier_eV": 1.03, "hole_barrier_eV": 1.88, "interface_energy_J_per_m2": 1.14, "rough_electron_barrier_at_the_opposite_face_eV": 0.77, "k_mesh": [6, 6, 1], "largest_force_eV_per_angstrom": 0.075, "relaxation_settled": true, "thickest_mixed_layer_angstrom": 0.0, "contact_atoms": 30, "contact_atoms_over_3.6_angstrom_from_the_semiconductors": 24, "structure_from_the_learned_potential": {"lattice_angstrom": [[0.0, 5.329, 0.0], [-4.615, -2.664, 0.0], [-1.535, -2.659, 36.046]], "species": ["B", "B", "B", "B", "B", "B", "Lu", "Lu", "Lu", "C", "C", "C", "Si", "Si", "Si", "C", "C", "C", "Si", "Si", "Si", "C", "C", "C", "Si", "Si", "Si", "C", "C", "C", "Si", "Si", "Si", "C", "C", "C", "Si", "Si", "Si", "C", "C", "C", "Si", "Si", "Si", "C", "C", "C", "Si", "Si", "Si", "C", "C", "C", "Si", "Si", "Si", "C", "C", "C", "Si", "Si", "Si", "Lu", "Lu", "Lu", "B", "B", "B", "B", "B", "B", "Lu", "Lu", "Lu", "B", "B", "B", "B", "B", "B", "Lu", "Lu", "Lu"], "cartesian_positions_angstrom": [[-3.077, 3.546, -14.027], [-1.539, 0.882, -14.027], [-0.0, 3.546, -14.027], [-1.54, 4.434, -14.01], [-3.078, 1.77, -14.01], [-0.002, 1.77, -14.01], [-0.001, -0.003, -12.19], [-1.539, 2.661, -12.19], [-3.078, -0.003, -12.19], [-4.615, 0.887, -10.404], [-3.077, -1.778, -10.404], [-1.538, 0.887, -10.404], [-4.615, -0.889, -9.738], [-3.077, 1.776, -9.738], [-1.538, 4.44, -9.738], [-4.615, -0.889, -7.872], [-1.539, -0.889, -7.872], [-3.077, 1.776, -7.872], [-3.077, -0.001, -7.228], [-1.538, 2.664, -7.229], [-4.616, -2.666, -7.229], [-3.078, -0.001, -5.347], [-0.001, -0.0, -5.347], [-1.54, 2.664, -5.347], [-0.001, 1.776, -4.713], [-1.539, 4.441, -4.713], [-3.077, 1.776, -4.713], [0.0, 1.776, -2.831], [-1.538, 4.441, -2.831], [-3.077, 1.776, -2.831], [-1.538, 0.888, -2.204], [-3.077, -1.776, -2.204], [0.0, 3.553, -2.204], [-1.538, 0.888, -0.317], [-3.077, -1.776, -0.317], [0.0, 3.553, -0.317], [-3.077, 0.0, 0.314], [0.0, 0.0, 0.314], [-1.538, 2.664, 0.314], [-3.077, 0.0, 2.206], [0.0, 0.0, 2.206], [-1.538, 2.664, 2.206], [-1.538, 0.888, 2.831], [-3.077, -1.776, 2.831], [0.0, 3.553, 2.831], [-1.538, 0.889, 4.724], [-3.076, -1.775, 4.724], [0.0, 3.553, 4.724], [0.0, 1.777, 5.345], [-1.538, 4.442, 5.345], [-3.077, 1.778, 5.344], [-1.538, 4.443, 7.244], [-4.615, -0.885, 7.244], [-3.077, 1.779, 7.244], [-3.077, 0.003, 7.864], [-1.538, 2.667, 7.864], [-4.615, 2.667, 7.864], [-1.541, 2.665, 9.769], [-4.618, 2.665, 9.769], [-3.08, 0.0, 9.769], [-3.079, 1.776, 10.39], [-4.617, -0.888, 10.39], [-1.541, 4.44, 10.39], [-3.076, 0.0, 12.675], [-1.537, 2.665, 12.675], [-4.614, 2.665, 12.675], [-1.537, 0.886, 14.543], [-4.613, 0.886, 14.543], [-3.075, 3.551, 14.543], [-3.076, 1.774, 14.545], [-1.538, 4.438, 14.545], [-4.614, -0.891, 14.545], [-1.537, 2.665, 16.409], [-3.076, 0.0, 16.409], [-4.614, 2.665, 16.409], [-1.536, 0.887, 18.276], [-3.074, 3.551, 18.276], [-4.612, 0.887, 18.276], [-4.614, -0.89, 18.277], [-1.537, 4.439, 18.277], [-3.075, 1.774, 18.277], [-1.537, 2.666, 20.149], [-3.076, 0.002, 20.149], [-4.614, 2.666, 20.149]]}, "structure_relaxed_in_r2scan": {"lattice_angstrom": [[0.0, 5.329, 0.0], [-4.615, -2.664, 0.0], [-1.538, -2.661, 36.191]], "species": ["B", "B", "B", "B", "B", "B", "Lu", "Lu", "Lu", "C", "C", "C", "Si", "Si", "Si", "C", "C", "C", "Si", "Si", "Si", "C", "C", "C", "Si", "Si", "Si", "C", "C", "C", "Si", "Si", "Si", "C", "C", "C", "Si", "Si", "Si", "C", "C", "C", "Si", "Si", "Si", "C", "C", "C", "Si", "Si", "Si", "C", "C", "C", "Si", "Si", "Si", "C", "C", "C", "Si", "Si", "Si", "Lu", "Lu", "Lu", "B", "B", "B", "B", "B", "B", "Lu", "Lu", "Lu", "B", "B", "B", "B", "B", "B", "Lu", "Lu", "Lu"], "cartesian_positions_angstrom": [[-3.075, 3.548, -14.04], [-1.536, 0.884, -14.04], [0.002, 3.548, -14.04], [-1.54, 4.438, -14.024], [-3.079, 1.774, -14.024], [-0.002, 1.774, -14.024], [0.003, -0.005, -12.204], [-1.536, 2.66, -12.204], [-3.074, -0.005, -12.204], [-4.617, 0.886, -10.41], [-3.079, -1.778, -10.41], [-1.54, 0.886, -10.41], [-4.617, -0.89, -9.752], [-3.078, 1.774, -9.752], [-1.54, 4.439, -9.752], [-4.617, -0.889, -7.868], [-1.539, -0.889, -7.868], [-3.078, 1.774, -7.868], [-3.078, -0.002, -7.236], [-1.54, 2.664, -7.236], [-4.616, -2.666, -7.236], [-3.077, -0.0, -5.344], [-0.001, -0.001, -5.344], [-1.538, 2.664, -5.344], [-0.0, 1.776, -4.717], [-1.539, 4.44, -4.717], [-3.077, 1.776, -4.717], [0.0, 1.776, -2.831], [-1.538, 4.441, -2.831], [-3.077, 1.776, -2.831], [-1.538, 0.888, -2.204], [-3.077, -1.776, -2.204], [0.0, 3.553, -2.204], [-1.538, 0.888, -0.317], [-3.077, -1.776, -0.317], [0.0, 3.553, -0.317], [-3.077, 0.0, 0.314], [0.0, 0.0, 0.314], [-1.538, 2.664, 0.314], [-3.077, 0.0, 2.206], [0.0, 0.0, 2.206], [-1.538, 2.664, 2.206], [-1.538, 0.888, 2.831], [-3.077, -1.776, 2.831], [0.0, 3.553, 2.831], [-1.538, 0.888, 4.715], [-3.076, -1.777, 4.715], [-0.0, 3.552, 4.715], [0.0, 1.776, 5.339], [-1.538, 4.44, 5.339], [-3.077, 1.776, 5.339], [-1.538, 4.441, 7.227], [-4.614, -0.888, 7.227], [-3.076, 1.777, 7.227], [-3.076, 0.0, 7.855], [-1.538, 2.664, 7.855], [-4.615, 2.664, 7.855], [-1.538, 2.665, 9.75], [-4.614, 2.665, 9.75], [-3.076, 0.0, 9.75], [-3.076, 1.777, 10.388], [-4.615, -0.888, 10.388], [-1.538, 4.441, 10.388], [-3.078, 0.002, 12.743], [-1.54, 2.666, 12.743], [-4.617, 2.666, 12.743], [-1.536, 0.887, 14.592], [-4.613, 0.887, 14.592], [-3.074, 3.552, 14.592], [-3.078, 1.778, 14.592], [-1.54, 4.442, 14.592], [-4.617, -0.887, 14.592], [-1.538, 2.665, 16.489], [-3.076, 0.0, 16.489], [-4.614, 2.665, 16.489], [-1.527, 0.882, 18.372], [-3.066, 3.547, 18.372], [-4.604, 0.882, 18.372], [-4.625, -0.882, 18.373], [-1.548, 4.447, 18.373], [-3.087, 1.783, 18.373], [-1.538, 2.665, 20.265], [-3.076, 0.0, 20.265], [-4.615, 2.665, 20.265]]}}], "notes_on_the_results": {"notes": ["the search could add or remove atoms at the chemical potentials given, as if from a reservoir, and the interface energy includes what that gained; had the two crystals been their only source, with pure elements left over, the same cells would give 2.30 J/m², or less if those elements reacted in turn"]}, "run_times": ["structure search with the learned potential PET-MAD, 3 runs (84 to 252 atoms): 455 to 894 s each on 16 vCPUs (AMD EPYC).", "r²SCAN relaxation in our DFT code (84 atoms): 144 s on 16 vCPUs (AMD EPYC).", "r²SCAN single point in our DFT code (84 atoms): 130 s on 16 vCPUs (AMD EPYC)."]}